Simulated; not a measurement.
{"formula": "MgFeGe2O6", "space_group": "C2/c", "property": "lattice thermal conductivity", "of": {"temperature_K": 300}, "method": {"name": "the phonons' Boltzmann equation with three-phonon, four-phonon and isotope scattering but none by spins, and wave-like tunnelling between branches, on forces from r²SCAN+U", "program": "The DFT code, phono3py 4.13 and FourPhonon 1.3, with our own scripts for the force constants", "known_error": "In our test of r²SCAN near 300 K on 44 crystals that are bonded in three dimensions, it lay typically 13% above single crystals' measured values and 50% above polycrystals', and one in ten was off by a factor of 2. None of those was a metal or a magnet, or held hydrogen."}, "notes": ["The conductivity is a mean over directions, for the perfect lattice as it is at 0 K, whether or not that survives to this temperature.", "The force constants were fitted to the forces in 36 randomly displaced supercells, with Born charges found by perturbation theory with PBEsol+U, on the crystal as relaxed in that, with a U of 3.5 eV on Fe.", "The forces are those of the antiferromagnetic state that was calculated, at 0 K. Heat that the spins carry is left out, and so is their scattering of phonons. That scattering would lower the lattice's part, above all where the spins are disordered. In our test at 300 K, MnF₂, MnO and MnTe, and NiO and Fe₂O₃ with a U, came out at 0.7 to 1.4 times their measured conductivities, but Cr₂O₃ at 3.4 times.", "The strongest bonds set the cubic forces' share, which says little of a loosely held atom.", "The carriers' medians are weighted by the heat that each mode carries, and that of the free path needn't be the product of the other two. These medians follow whichever modes still carry the heat, so more scattering can raise them.", "Branches are counted from the lowest at each wavevector.", "The phonons' mesh has 350 wavevectors, and a listed mode's share of the heat is that of all its equivalent wavevectors together. The modes nearest Γ also stand for the longer waves that the mesh misses, so their shares, and those of the lowest frequencies, depend on the mesh.", "Tunnelling between branches is in the conductivity, and is left out of the shares of the heat and of the medians.", "The crystal is taken as perfectly ordered, and any mixing of its elements on one kind of site, as in a solid solution, would usually lower the conductivity, and greatly if their masses differ widely.", "The heat capacity and the diffusivity too are the vibrations' alone.", "Wavevectors q are in the reciprocal axes of the conventional cell.", "The remaining notes are on the crystal's structure and ground state.", "In our tests on oxides, the gap in r²SCAN with a U missed measured ones by 0.5 eV on average, and was about as often too wide as too narrow.", "r²SCAN+U can choose the wrong magnetic order, or give one to a crystal that really has none."], "structure": {"cell": {"a": 9.671, "b": 9.041, "c": 5.174, "beta": 99.8}, "sites": [["Mg", "4e", 0, 0.2294, 0.25], ["Fe", "4e", 0, 0.5913, 0.25], ["Ge", "8f", 0.198, 0.0941, 0.7886], ["O", "8f", 0.1147, 0.2391, 0.6151], ["O", "8f", 0.1194, 0.405, 0.141], ["O", "8f", 0.1395, 0.0696, 0.0997]], "relaxed_in": "r²SCAN+U (U = 2.5 eV on Fe)", "starting_structure": "a calculated one from the Materials Project"}, "values": {"conductivity_W_per_m_K": 10, "conductivity_by_axis_W_per_m_K": {"a": 9.1, "b": 8.5, "c": 13}, "principal_conductivities_W_per_m_K": [8.5, 8.7, 14], "isotopically_pure_conductivity_W_per_m_K": 10, "conductivity_in_100_nm_grains_W_per_m_K": 6.0, "conductivity_by_axis_within_one_100_nm_grain_W_per_m_K": {"a": 5.4, "b": 4.8, "c": 7.7}, "frequency_below_which_heat_is_carried_in_100_nm_grains_cm-1": {"50%": 93, "90%": 240}, "percent_of_heat_by_the_lowest_three_branches_in_100_nm_grains": 66, "lattice_thermal_diffusivity_mm2_per_s": 3.8, "isochoric_heat_capacity_MJ_per_m3_K": 2.72, "heat_carriers": {"median_free_path_nm": 72, "median_speed_km_per_s": 3.5, "median_lifetime_ps": 18, "percent_of_heat_capacity_that_carries_half_the_heat": 0.65}, "frequency_below_which_heat_is_carried_cm-1": {"50%": 69, "90%": 184}, "percent_of_heat_by_frequency_cm-1": {"0 to 50": 30, "50 to 100": 43, "100 to 150": 12, "150 to 200": 6, "200 to 250": 4, "250 to 300": 2, "over 300": 3}, "percent_of_heat_by_branch": {"1": 22, "2": 36, "3": 23, "4": 2, "5": 2, "6": 1, "7 to 60": 15}, "modes_that_carry_the_most_heat": [{"branch": 2, "at": "q = (0, 1/5, 0)", "equivalent_wavevectors": 2, "frequency_cm-1": 29, "speed_km_per_s": 4.0, "lifetime_ps": 140, "percent_of_heat": 3.9}, {"branch": 3, "at": "q = (1/5, 0, 0)", "equivalent_wavevectors": 2, "frequency_cm-1": 50, "speed_km_per_s": 7.0, "lifetime_ps": 44, "percent_of_heat": 3.5}, {"branch": 2, "at": "q = (0, 0, 1/7)", "equivalent_wavevectors": 2, "frequency_cm-1": 37, "speed_km_per_s": 3.9, "lifetime_ps": 89, "percent_of_heat": 3.2}, {"branch": 3, "at": "q = (0, 0, 1/7)", "equivalent_wavevectors": 2, "frequency_cm-1": 68, "speed_km_per_s": 7.1, "lifetime_ps": 24, "percent_of_heat": 2.9}, {"branch": 3, "at": "q = (0, 1/5, 1/7)", "equivalent_wavevectors": 4, "frequency_cm-1": 83, "speed_km_per_s": 6.6, "lifetime_ps": 18, "percent_of_heat": 2.7}, {"branch": 2, "at": "q = (1/5, 1/5, 0)", "equivalent_wavevectors": 4, "frequency_cm-1": 37, "speed_km_per_s": 3.6, "lifetime_ps": 57, "percent_of_heat": 2.3}, {"branch": 2, "at": "q = (0, 1/5, 1/7)", "equivalent_wavevectors": 4, "frequency_cm-1": 45, "speed_km_per_s": 3.7, "lifetime_ps": 45, "percent_of_heat": 2.3}, {"branch": 3, "at": "q = (0, 1/5, 0)", "equivalent_wavevectors": 2, "frequency_cm-1": 47, "speed_km_per_s": 6.2, "lifetime_ps": 31, "percent_of_heat": 2.1}], "heat_capacity_weighted_anharmonic_linewidth_percent_of_frequency": 1.4, "cubic_forces_at_classical_thermal_displacements_percent_of_harmonic": 15, "four_phonon_percent_of_heat_carrying_phonons_scattering": 4, "tunnelling_percent_of_conductivity": 4}, "ground_state": {"method": "r²SCAN+U", "program": "dft", "energy_above_hull_meV_per_atom": 9, "magnetic_order": "antiferromagnetic"}, "notes_on_the_results": {"notes": ["The direction of the lowest principal value lies along b.", "The conductivity would be 4% higher without four-phonon scattering, and unchanged in the relaxation-time approximation.", "Our own correction for the longest sound waves, which phono3py's mesh samples poorly, gives 16% of the conductivity.", "The grains' walls are taken to scatter every phonon. The conductivity in grains includes 0.45 W/(m K) of tunnelling, which was calculated again with the walls' scattering added to the modes' widths. The values by axis within one grain include tunnelling.", "Tunnelling isn't calculated again for the mean values without four-phonon scattering and with one isotope of each element, but is held at 0.45 W/(m K).", "By the fitted force constants, the lowest optical mode at Γ is 111 cm⁻¹, with 60% of its kinetic energy on Ge, 18% on O and 18% on Fe; and the lowest mode of the waves that double the cell, at q = (1/2, 1/2, 0), is 77 cm⁻¹, with 48% of its kinetic energy on Ge, 23% on Fe and 23% on O. A mode can be low because its atoms are heavy, so these shares needn't show which atom is held most loosely.", "A separate calculation of its harmonic spectrum, by frozen waves, found no imaginary mode at its own wavevectors."]}, "run_times": {"this_property": ["Drawing of randomly displaced supercells: 4 s on 4 vCPUs (AMD EPYC).", "r²SCAN+U single point, 40 runs (spin-polarised): from 96 s (160 atoms, 4 k-points) to 8.8 min (200 atoms, 4 k-points) on 16 vCPUs (AMD EPYC), summing to 2.3 h.", "PBEsol+U single point, 3 runs (40 atoms, spin-polarised): from 21 s (24 k-points) to 55 s (84 k-points) on 4 vCPUs, summing to 97 s.", "PBEsol+U search for the lowest filling of the orbitals (40 atoms, 6 k-points, spin-polarised, light settings): 1.8 min on 4 vCPUs (Intel Xeon).", "PBEsol+U relaxation (40 atoms, 24 k-points, spin-polarised, 6 steps): 8 s on one H100 GPU.", "PBEsol+U single point with band energies (40 atoms, 84 k-points, bands at 46 k-points, spin-polarised): 4 s on one H100 GPU.", "PBEsol+U single point with band energies (40 atoms, 84 k-points, bands at 11 k-points, spin-polarised): 82 s on 4 vCPUs (Intel Xeon 6975P-C).", "PBEsol+U DFPT permittivity and Born charges with their ground state (40 atoms, 54 k-points, 96-point k-mesh for the field's response in a reduced basis, spin-polarised): 12 min on 32 vCPUs (AMD EPYC).", "phono3py and FourPhonon, phonon Boltzmann transport with three-phonon scattering and randomly sampled four-phonon processes, after a fit of force constants to given forces (20 atoms, 350 three-phonon q-points): 5.4 min on 16 vCPUs (AMD EPYC).", "Together these used 45 vCPU-hours and 12 s of an H100."]}}